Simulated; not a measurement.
{"formula": "RbTiO(PO4)", "space_group": "Pna2_1", "property": "relaxed structure and ground state", "method": {"name": "r²SCAN+D4", "program": "dft", "in_general": "The crystal is relaxed with density functional theory in a plane-wave PAW code, using r²SCAN+D4, with spin. That is r²SCAN, a meta-GGA functional, with the D4 correction for dispersion forces. DFT starts from a learned potential's guess (PET-MAD or PET-OMat) where that lies near the starting structure, and from the starting structure too where the guess goes far. A few collinear magnetic orders are tried wherever a moment survives, and the relaxation keeps the starting symmetry unless such an order lowers it. All this is at 0 K, for perfectly ordered crystals, without zero-point energy, spin–orbit coupling or a Hubbard U. D4 adds an attraction between pairs of atoms, whose strength goes by their elements, their numbers of neighbours and their estimated charges, and a term for triples. For many elements the pairs' strength can change abruptly with the number of neighbours, which put steps of up to 40 meV per atom in the energies of their measured crystals as we scaled the cells. Such steps turned up with Be, Na, Mg, K, Ca, Cr, Mn, Fe, Co, Ni, Rb, Sr, Tc, Ru, Pd, In, Sn, Cs, Ba, Eu, Re, Os, Tl and Pb, though seldom with some of them. Smaller ones, of up to about 7 meV per atom, also turned up with some of the other elements, most often Mo and W."}, "notes": ["The dispersion term of r²SCAN+D4 can change abruptly with an atom's number of neighbours. As we scaled measured crystals' cells, this put steps of up to 11 meV per atom in the energies of some with Rb. We didn't check this crystal or its elements' references for such a step. One could make its cell and energy wrong."], "values": {"volume_Å3_per_atom": 13.85, "density_g_per_cm3": 3.66, "formation_energy_eV_per_atom": -2.879, "band_gap_eV": 3.56, "least_direct_gap_eV": 3.56, "magnetic_order": "none"}, "structure": {"cell": {"a": 12.944, "b": 6.507, "c": 10.524}, "sites": [["Rb", "4a", 0.1063, 0.1904, 0], ["Rb", "4a", 0.116, 0.783, 0.2482], ["Ti", "4a", 0.1286, 0.4987, 0.5676], ["Ti", "4a", 0.2465, 0.7619, 0.8172], ["P", "4a", 0.0005, 0.3344, 0.3128], ["P", "4a", 0.18, 0.003, 0.5606], ["O", "4a", 0.0134, 0.4803, 0.4251], ["O", "4a", 0.0135, 0.5394, 0.6896], ["O", "4a", 0.0949, 0.8051, 0.8341], ["O", "4a", 0.0981, 0.202, 0.2929], ["O", "4a", 0.1128, 0.1922, 0.5891], ["O", "4a", 0.1139, 0.8135, 0.5303], ["O", "4a", 0.2208, 0.4597, 0.4311], ["O", "4a", 0.2228, 0.5509, 0.6845], ["O", "4a", 0.2487, 0.4601, 0.1748], ["O", "4a", 0.2483, 0.5437, 0.9455]], "relaxed_in": "r²SCAN+D4", "starting_structure": "a measured one from the Crystallography Open Database", "before_relaxation": {"space_group": "Pna2_1", "cell": {"a": 12.963, "b": 6.503, "c": 10.561}, "sites": [["Rb", "4a", 0.1055, 0.1921, 0], ["Rb", "4a", 0.115, 0.7835, 0.2488], ["Ti", "4a", 0.1271, 0.4997, 0.5745], ["Ti", "4a", 0.2483, 0.768, 0.8231], ["P", "4a", 0.0003, 0.3331, 0.3169], ["P", "4a", 0.1799, 0.0019, 0.5623], ["O", "4a", 0.0145, 0.4791, 0.4286], ["O", "4a", 0.0136, 0.5389, 0.6943], ["O", "4a", 0.0945, 0.8062, 0.8376], ["O", "4a", 0.0981, 0.2018, 0.2952], ["O", "4a", 0.1129, 0.1904, 0.5901], ["O", "4a", 0.1138, 0.8115, 0.5322], ["O", "4a", 0.222, 0.4607, 0.4315], ["O", "4a", 0.2226, 0.5451, 0.6845], ["O", "4a", 0.2479, 0.4579, 0.1743], ["O", "4a", 0.249, 0.5437, 0.9474]]}}, "measured": ["Measured at 293 K: a = 12.963 Å, b = 6.503 Å and c = 10.561 Å (Norberg et al., Acta Crystallographica B, 2003; COD 2103975). The relaxed volume is 0.4% smaller. In the measured cell, the relaxed fractional coordinates put every atom within 0.06 Å of its measured place."], "notes_on_the_results": {"notes": ["Relaxed RbTiO(PO₄): space group Pna2_1, 64 atoms in the primitive cell, 13.85 Å³ per atom, 3.66 g/cm³", "Neighbours: Rb1 and Rb2 have 9 O at 2.76 to 3.41 Å [more O from 3.72 Å]. Ti1 and Ti2 have 6 O at 1.77 to 2.12 Å [TiO₆ octahedron, uneven bonds, angles 82 to 100°]. P1 and P2 have 4 O at 1.53 to 1.55 Å. O1, O2, O4, O6, O9 and O10 have 1 P at 1.53 to 1.55 Å, 1 Ti at 1.96 to 2.12 Å (P–O–Ti 131 to 135°) and 2 Rb at 2.76 to 3.21 Å. O3 and O5 have 1 P at 1.54 to 1.55 Å, 1 Ti at 1.99 to 2.02 Å (P–O–Ti 134 to 135°) and 1 Rb at 3.06 to 3.41 Å. O7 has 2 Ti at 1.81 and 1.88 Å (138° apart) and 2 Rb at 2.79 and 3.16 Å. O8 has 2 Ti at 1.77 and 1.98 Å (137° apart) and 2 Rb at 2.80 and 3.08 Å. The shortest Rb–P distance is 3.35 Å, Ti–Ti 3.45 Å, Rb–Ti 3.66 Å and Rb–Rb 3.72 Å.", "Formation energy: −2.879 eV per atom, from bcc Rb (space group Im-3m), ω-Ti (space group P6/mmm; r²SCAN+D4 puts this form 18 meV per atom lower than hcp Ti), black P (space group Cmce; measured enthalpies start from red P or else from white P, which lies higher) and O₂ molecules.", "Magnetism: no moments survive from a start with parallel spins.", "Band gap (r²SCAN+D4): 3.56 eV, direct, at the zone-boundary point k = (0, 0.5, 0.5). Here k is in the reciprocal axes of the conventional cell."]}, "run_times": {"this_calculation": ["The learned potential PET-MAD, first guess at the structure, which DFT may not use (64 atoms): 24 s on 4 vCPUs (Intel Xeon).", "r²SCAN+D4 single point, 2 runs (64 atoms): 26 s (12 k-points, spin-polarised) and 38 s (54 k-points) on 16 vCPUs (AMD EPYC).", "r²SCAN+D4 relaxation (64 atoms, 12 k-points, 7 steps): 29 s on 16 vCPUs (AMD EPYC).", "r²SCAN+D4 single point with band energies, 3 runs (64 atoms, 12 k-points): from 36 s (bands at 20 k-points) to 1.8 min (bands at 30 k-points) on 16 vCPUs, summing to 3.2 min.", "Together these used 78 vCPU-minutes."]}}